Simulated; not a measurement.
{"formula": "CsBaZnBr5", "space_group": "C2/c", "property": "band gap", "method": {"name": "HSE06, without phonons or spin–orbit coupling, but for the values that name the coupling", "program": "dft"}, "notes": ["The change that spin–orbit coupling makes to the gap is from HSE06 made self-consistent with it."], "values": {"band_gap_eV": 5.11, "gap_type": "direct", "valence_top_at": "Γ", "conduction_bottom_at": "Γ", "least_direct_gap_eV": 5.11, "band_gap_with_spin_orbit_eV": 4.95, "least_direct_gap_with_spin_orbit_eV": 4.95}, "structure": {"cell": {"a": 9.867, "b": 13.564, "c": 10.561, "beta": 113.6}, "sites": [["Cs", "4e", 0, 0.3642, 0.25], ["Ba", "4a", 0, 0, 0], ["Zn", "4e", 0, 0.6874, 0.25], ["Br", "4e", 0, 0.1128, 0.25], ["Br", "8f", 0.1243, 0.2136, 0.6397], ["Br", "8f", 0.1673, 0.4146, 0.9371]], "relaxed_in": "r²SCAN+rVV10", "starting_structure": "a calculated one from the Alexandria database"}, "ground_state": {"method": "r²SCAN+rVV10", "program": "dft", "energy_above_hull_meV_per_atom": 98, "band_gap_eV": 4.38, "magnetic_order": "none"}, "notes_on_the_results": {"on_the_method": {"known_error": "In our tests on ten ionic halides to which it gave 4 to 6 eV, HSE06 was 1.1 to 2.6 eV narrower than the measured band gap."}}, "run_times": {"this_property": ["HSE06 single point with band energies (16 atoms, 12 k-points, bands at 3 k-points): 21 s on 32 vCPUs (Intel Xeon).", "HSE06 single point with band energies (16 atoms, 9 k-points, bands at 5 k-points): 39 s on 16 vCPUs (Intel Xeon).", "r²SCAN+SOC single point with band energies (16 atoms, 12 k-points, with a search for the band edges over many further k-points): 41 s on 16 vCPUs (Intel Xeon).", "HSE06+SOC single point (16 atoms, 9 k-points): 2.9 min on 16 vCPUs (Intel Xeon).", "r²SCAN single point (16 atoms, 18 k-points): 14 s on 4 vCPUs (Intel Xeon).", "r²SCAN single point (16 atoms, 63 k-points): 15 s on 16 vCPUs (Intel Xeon).", "r²SCAN single point with band energies, 2 runs (16 atoms, 18 k-points): 12 s (bands at 21 k-points) and 21 s (bands at 56 k-points) on 16 vCPUs (Intel Xeon).", "Together these used 93 vCPU-minutes."]}}